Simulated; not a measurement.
{"formula": "Bi4GeTe7", "space_group": "P-3m1", "property": "Raman spectrum", "method": {"name": "harmonic modes at Γ, from force constants by displacements in r²SCAN+rVV10, and Born charges and Raman tensors by perturbation theory in r²SCAN, with Placzek's formula for a powder's areas at 532 nm and 300 K, off resonance", "program": "The DFT code, with our own scripts for the modes, their symmetries and their areas", "known_error": "In our tests on 40 insulators, half of 110 measured Raman lines were met within 1.4%, and nine in ten within 7%; the line of largest area was the one that is measured strongest in 8 of 10 crystals (whose spectra we took from memory), and no efficiency was set against a measured one."}, "notes": ["Strongest means of largest area. Widths aren't calculated, and a narrow line may stand taller.", "Only a few kinds of bond are examined in naming a mode's motion, so it may also stretch others.", "The vibrations are calculated without spin–orbit coupling, which can shift them with such heavy atoms.", "The remaining notes are on the crystal's structure and ground state.", "Without spin–orbit coupling, the gap in r²SCAN+rVV10 of a compound of Pb, Bi or Po can be far wider than the real one, as it is in PbTe and Bi₂Te₃.", "With spin–orbit coupling a gap in r²SCAN+rVV10 is usually too narrow, so it needn't be nearer the real one than the gap without."], "caution": "Some of these results are doubtful; see the notes after them.", "values": {"lines_allowed_by_symmetry": 10, "strongest_line_cm-1": 109, "strongest_line_percent_of_area": 40, "strongest_line_efficiency_1e-9_per_cm_per_sr": 470000, "total_efficiency_1e-9_per_cm_per_sr": 1200000, "lines": [{"frequency_cm-1": 28, "symmetry": "Eg", "area_percent_of_strongest": null, "kinetic_energy_and_motion": "Bi 70%, Te 30%"}, {"frequency_cm-1": 38, "symmetry": "Eg", "area_percent_of_strongest": null, "kinetic_energy_and_motion": "Bi 71%, Te 29%"}, {"frequency_cm-1": 42, "symmetry": "A1g", "area_percent_of_strongest": null, "kinetic_energy_and_motion": "Bi 54%, Te 46%"}, {"frequency_cm-1": 59, "symmetry": "A1g", "area_percent_of_strongest": 56, "kinetic_energy_and_motion": "Bi 54%, Te 46%"}, {"frequency_cm-1": 96, "symmetry": "Eg", "area_percent_of_strongest": 20, "kinetic_energy_and_motion": "Te 79%, Bi 21%; stretches Bi–Te"}, {"frequency_cm-1": 105, "symmetry": "Eg", "area_percent_of_strongest": 6, "kinetic_energy_and_motion": "Te 89%"}, {"frequency_cm-1": 109, "symmetry": "Eg", "area_percent_of_strongest": 100, "kinetic_energy_and_motion": "Te 73%, Bi 27%; stretches Bi–Te"}, {"frequency_cm-1": 117, "symmetry": "A1g", "area_percent_of_strongest": 9, "kinetic_energy_and_motion": "Te 100%"}, {"frequency_cm-1": 147, "symmetry": "A1g", "area_percent_of_strongest": 55, "kinetic_energy_and_motion": "Te 55%, Bi 45%; stretches Bi–Te"}, {"frequency_cm-1": 148, "symmetry": "A1g", "area_percent_of_strongest": 6, "kinetic_energy_and_motion": "Te 53%, Bi 47%; stretches Bi–Te"}], "optical_modes_by_where_symmetry_allows_them": {"Raman": "5A1g + 5Eg", "infrared": "6A2u + 6Eu"}, "mean_electronic_permittivity": 27.22}, "structure": {"cell": {"a": 4.359, "c": 24.436}, "sites": [["Bi", "2d", "1/3", "2/3", 0.1523], ["Bi", "2d", "1/3", "2/3", 0.4159], ["Ge", "1a", 0, 0, 0], ["Te", "1b", 0, 0, 0.5], ["Te", "2c", 0, 0, 0.2231], ["Te", "2d", "1/3", "2/3", 0.6549], ["Te", "2d", "1/3", "2/3", 0.9329]], "relaxed_in": "r²SCAN+rVV10", "starting_structure": "a calculated one from the Materials Project"}, "ground_state": {"method": "r²SCAN+rVV10", "program": "dft", "energy_above_hull_meV_per_atom": 11, "magnetic_order": "none"}, "notes_on_the_results": {"notes": ["Its lines under 50 cm⁻¹ aren't counted among the strongest, in the shares or in the efficiencies. They lie close to the laser's own line, and their areas go nearly as the inverse square of an unsure frequency. As calculated, and in percent of the strongest line above 50 cm⁻¹, those areas are 6 at 28, 2 at 38 and 25 at 42 cm⁻¹.", "With a least direct gap of only 0.79 eV in r²SCAN+rVV10, the Raman strengths are rough, and in our test a gap of 1.2 eV gave ZnO the wrong strongest line. They grow fast as a gap narrows, so any error in the gap shows in them, and a laser of 2.33 eV that is near the real gap, or above it, gives other strengths, by resonance.", "The lowest frequency is too near zero to tell whether the crystal would distort, since for such a vibration a real one under 20 cm⁻¹ can't be told from an imaginary one.", "The polar mode at 12 cm⁻¹ is so soft that a small error in the forces would move it far.", "In its harmonic spectrum, by frozen waves, a mode at Γ or on the zone's boundary is too soft, beside the calculation's noise, to be sure of its frequency or that it's real."]}, "run_times": {"this_property": ["r²SCAN+rVV10 finite-difference Γ-point phonons with their ground state (12 atoms, 144 k-points): 4.1 min on 16 vCPUs (AMD EPYC 7R13).", "r²SCAN+rVV10 finite-difference Γ-point phonons with their ground state (12 atoms, 441 k-points): 15 s on one H100 GPU.", "r²SCAN DFPT permittivity and Born charges with their ground state (12 atoms, 144 k-points, 288-point k-mesh for the density and further k-points of its own for the field's response): 7 s on one H100 GPU.", "r²SCAN DFPT Raman tensors and χ⁽²⁾ with their ground state (12 atoms, 36 k-points, 200-point k-mesh for the density and further k-points of its own for the field's response): 22 min on 16 vCPUs (AMD EPYC).", "Together these used 6.9 vCPU-hours and 22 s of an H100."]}}